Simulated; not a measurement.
{"formula": "K2Mg2AsP", "space_group": "P4mm", "property": "point defect", "of": {"defect": "P on As's site"}, "method": {"name": "DD-RSH-CAM supercell at one k-point, with the atoms held where r²SCAN+rVV10 left them after a search in PBEsol, and corrected for its size", "program": "VASP 6.6.1, with our DFT code for the band gap and the permittivities, and pydefect 0.10.1 for the correction"}, "notes": ["Charges from +2 to −2 were calculated, in a supercell of 48 atoms whose images lie 11.8 Å apart. There, at one mean-value k-point, away from Γ, VASP relaxed 16 defect structures with PBEsol, and then, with r²SCAN+rVV10, the best at each charge that the defect held. A relaxation stops, often at its first step in the second functional, once it is predicted to gain under 4 meV more in the first or 8 meV in the second, and that gain is counted. One that runs out of steps may have up to 50 meV left. The size correction (after Kumagai and Oba) uses a static permittivity of 8.2 to 11.2 by axis.", "An electron that might trap itself beside it wasn't sought. Only the nearest neighbours are listed, so longer bonds may be left out.", "The remaining notes are on the crystal's structure and ground state.", "The gap in r²SCAN+rVV10 is typically 20 to 30% too narrow, by our tests."], "structure": {"cell": {"a": 4.481, "c": 7.607}, "sites": [["K", "1a", 0, 0, 0], ["K", "1b", 0.5, 0.5, 0.2791], ["Mg", "2c", 0.5, 0, 0.645], ["As", "1a", 0, 0, 0.4495], ["P", "1b", 0.5, 0.5, 0.8278]], "relaxed_in": "r²SCAN+rVV10", "starting_structure": "a calculated one from the Open Quantum Materials Database"}, "values": {"host_band_gap_eV": 2.69, "stable_charges": [0], "transition_levels": []}, "ground_state": {"method": "r²SCAN+rVV10", "program": "our DFT code", "energy_above_hull_meV_per_atom": 2, "magnetic_order": "none"}, "notes_on_the_results": {"notes": ["VASP then ran DD-RSH-CAM on one of the defect's structures and on the perfect cell, with the atoms held. Those are the states that were stable in r²SCAN or might become so, and the hybrid hasn't tested any other charge. The valence-band top is the perfect cell's highest level, moved by r²SCAN's step from its k-point to the true top, and the gap of 2.7 eV is DD-RSH-CAM's by our DFT code. DD-RSH-CAM's share of exact exchange falls from 100% at short range to 18% at long range, which is the inverse of the crystal's electronic permittivity, and is half way between at 0.4 Å.", "The defect is neutral at every Fermi level, with no level found in the gap. No positive state was found to be stable in the gap. No negative state was found to be stable in the gap.", "Counting from the valence-band top, the study from r²SCAN+rVV10's energies, in HSE06's gap of 2.3 eV, has no level in the gap.", "At a charge of 0, it has 4 Mg at 2.62 Å and 5 K at 3.44 to 3.47 Å, where As had 4 Mg at 2.69 Å and 5 K at 3.42 Å."], "on_the_method": {"known_error": "This sort of defect wasn't checked systematically, but donors' levels deeper than 0.1 eV were 0.4 eV from measured ones on average, and anion vacancies' 0.2 eV."}}, "run_times": {"this_property": ["Our DFT code, r²SCAN DFPT permittivity and Born charges with their ground state (6 atoms, 100 k-points, further k-points of its own for the field's response): 42 s on 4 vCPUs (Intel Xeon).", "Our DFT code, RPA@r²SCAN dielectric matrix at one q-point with its ground state (6 atoms, 4 k-points, 637 empty bands, 150 eV screening cutoff): 10 s on 16 vCPUs (Intel Xeon).", "Our DFT code, DD-RSH-CAM single point (6 atoms, 75 k-points): 11 s on 16 vCPUs (AMD EPYC).", "Our DFT code, DD-RSH-CAM's screened stand-in single point with band energies (6 atoms, 75 k-points, bands at 1 k-point): 28 s on 16 vCPUs (Intel Xeon).", "Our DFT code, r²SCAN single point, 2 runs (6 atoms): 7 s (75 k-points) and 12 s (294 k-points) on 4 vCPUs (Intel Xeon).", "Our DFT code, r²SCAN single point with band energies, 3 runs (6 atoms): from 5 s (128 k-points, bands at 4 k-points) to 18 s (75 k-points, bands at 64 k-points) on 4 vCPUs, summing to 29 s.", "Our DFT code, HSE06 single point with band energies (6 atoms, 75 k-points, bands at 2 k-points): 14 s on 16 vCPUs (AMD EPYC).", "Our DFT code, r²SCAN DFPT Γ-point phonons, permittivity and Born charges with their ground state (6 atoms, 100 k-points, further k-points of its own for the field's response): 39 s on 4 vCPUs (AMD EPYC).", "pydefect, finite-size charge corrections, 16 runs: 2 to 3 s each on 4 vCPUs (AMD EPYC), summing to 40 s.", "Its runs, timed or not, include those on the perfect crystal, and the semilocal search for the defect's structures."]}}